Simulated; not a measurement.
{"formula": "Ca2RhGa3", "space_group": "P6_3/mmc", "property": "optical response and colour of a metal", "method": {"name": "r²SCAN", "program": "dft", "known_error": "In our tests on 21 metals, its reflectance near 633 nm missed the measured one by 4 percentage points in the median, but by 19 to 28 in copper, TiN and AuAl₂, and in an earlier test by 38 in VN."}, "notes": ["The spectrum is that of independent particles, without local fields or spin–orbit coupling. The free electrons' damping isn't calculated, but taken as 0.1 eV. The transitions between bands are smeared by 0.1 eV, and their lifetimes, which would smooth peaks and dips, are left out.", "A reflectance is a flat surface's at normal incidence, and the colour is that of its mirror reflection in daylight. They and ε are means over polarisations. The film is free-standing and has that mean ε, and the sunlight is AM1.5G. The sphere is far smaller than the wavelength, and a value for a range is a mean over photon energy.", "The lowest plasmon is taken as the first energy at which ε₁ rises through zero with an ε₂ under 2, or under 5 if that zero is sharp. The strongest peak of energy loss can lie far higher. Over 8 eV ε₁ often grazes zero, so the plasmon can be many eV wide, and another zero could have counted. Its energy hasn't been tested against measurement."], "values": {"unscreened_plasma_energy_of_free_electrons_eV": 4.01, "least_unscreened_plasma_energy_over_polarisations_eV": 3.41, "polarisation_of_plasmon_and_onset": "across c", "lowest_plasmon_eV": 13.54, "interband_onset_eV": null, "reflectance_percent": {"450 nm": 54, "550 nm": 54, "633 nm": 54, "650 nm": 55}, "permittivity_at_633_nm": {"ε1": 2.2, "ε2": 21}, "interband_ε2": {"0.5 eV": 58, "0.75 eV": 27, "1 eV": 32, "1.25 eV": 22, "1.5 eV": 17, "2 eV": 21, "3 eV": 10, "5 eV": 5.8}, "colour_CIELAB": {"L*": 79, "a*": 0, "b*": 0, "C*": 0}, "sunlight_absorbed_by_an_opaque_piece_percent": 43, "daylight_through_a_10_nm_film_percent": 22, "width_of_hyperbolic_range_eV": 0.0, "absorption_of_a_small_sphere_in_water_um2_per_um3": {"400 to 700 nm": 16, "700 to 1350 nm": 6.1}, "mean_interband_ε2_from_800_to_2500_nm": 28}, "structure": {"cell": {"a": 5.495, "c": 8.709}, "sites": [["Ca", "4f", "1/3", "2/3", 0.054], ["Rh", "2a", 0, 0, 0], ["Ga", "6h", 0.8384, 0.6768, 0.25]], "relaxed_in": "r²SCAN", "starting_structure": "a calculated one from the Alexandria database"}, "ground_state": {"method": "r²SCAN", "program": "dft", "energy_above_hull_meV_per_atom": 1, "magnetic_order": "none"}, "notes_on_the_results": {"notes": ["The free electrons' plasma energy is 4.01 eV (4.3 across c and 3.4 along c). The plasmon is given for light polarised across c, where the crystal conducts best. That polarisation's ε₁ first rises through zero at 1.25 eV, but with an ε₂ of 15 that is too damped to count as a plasmon. The lowest zero that is sharp, or has little loss, is the plasmon at 13.54 eV.", "Up to 8 eV, the mean ε₂ of the transitions between bands has a local peak of 21 at 2.0 eV. For light polarised across c, the ε₂ of the transitions between bands is already over 1 at 0.3 eV, the lowest energy that is looked at, so no onset is given. A clear window, in which it stays under 1 just above the plasmon, is looked for only where the plasmon lies under 5 eV.", "At 633 nm, by axis, ε is 5.3 + 26i across c and −3.8 + 11i along c. Depending on the polarisation, it reflects 55% across c and 52% along c, a contrast of 3 points.", "The absorption of a small sphere of it in water has no strong, clear peak between 0.5 and 5 eV, but rises to 83 μm² per μm³ by 5 eV. The sphere's plasmon needs ε₁ near −3.5 and a small ε₂.", "From 1.26 eV to 2.15 eV, ε₁ is negative for one polarisation and positive for another, and that is the widest of several such stretches. But to count as hyperbolic it has to be larger in size than ε₂ in both, and no such range is 0.05 eV wide. Within that stretch it comes nearest at 1.51 eV, where ε is 9.4 + 16i across c and −12 + 20i along c."]}, "run_times": {"this_property": ["r²SCAN single point with independent-particle optics (12 atoms, 320 k-points, 175 bands, k·p interpolation between the k-points): 96 s on 4 vCPUs (AMD EPYC)."]}}